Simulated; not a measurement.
{"formula": "KInGa2I4", "space_group": "P2/m", "property": "spin–orbit splittings at the band edges", "method": {"name": "r²SCAN with spin–orbit coupling", "program": "dft", "known_error": "In our tests on 11 semiconductors with no atom heavier than tellurium, r²SCAN's split-off energies were typically 5% under the measured ones (in Carrier and Wei, arXiv:cond-mat/0403409), while its gaps are usually too narrow, and its spin splittings have had only one test against measurement (Sakano et al., arXiv:1205.3005)."}, "notes": ["The bands, and so the gap, were made self-consistent with spin–orbit coupling, with no atom moved.", "The crystal has an inversion, which with time reversal keeps every level twofold, so no band's spins are split.", "Coordinates of k are in the reciprocal axes of the conventional cell.", "The remaining notes are on the crystal's structure and ground state.", "The gap of a halide in r²SCAN+rVV10 is typically 25 to 35% too narrow, by our tests."], "structure": {"cell": {"a": 8.216, "b": 4.74, "c": 8.307, "beta": 109.22}, "sites": [["K", "1a", 0, 0, 0], ["In", "1e", 0.5, 0.5, 0], ["Ga", "1f", 0, 0.5, 0.5], ["Ga", "1g", 0.5, 0, 0.5], ["I", "2m", 0.2444, 0, 0.7332], ["I", "2n", 0.2558, 0.5, 0.2671]], "relaxed_in": "r²SCAN+rVV10", "starting_structure": "a calculated one from the Alexandria database"}, "values": {"r²SCAN_gap_without_the_coupling_eV": 1.61, "r²SCAN_gap_with_the_coupling_eV": 1.55, "valence_top_at": "Γ", "conduction_bottom_at": "zone-boundary point k = (0.5, 0.5, −0.5)", "valence_spin_splitting_meV": 0, "valence_spin_splitting_coefficient_α_eV_Å": 0, "conduction_spin_splitting_meV": 0, "conduction_spin_splitting_coefficient_α_eV_Å": 0}, "ground_state": {"method": "r²SCAN+rVV10", "program": "dft", "energy_above_hull_meV_per_atom": 118, "magnetic_order": "none"}, "notes_on_the_results": {"notes": ["Without the coupling, neither edge is a threefold level that lies clear of the other bands, so no split-off energy is given."]}, "run_times": {"this_property": ["r²SCAN single point, 2 runs (8 atoms): 10 s (32 k-points) and 18 s (120 k-points) on 4 vCPUs (Intel Xeon).", "r²SCAN single point with band energies (8 atoms, 32 k-points, bands at 88 k-points): 8 s on 16 vCPUs (Intel Xeon).", "r²SCAN single point with band energies (8 atoms, 32 k-points, bands at 34 k-points): 22 s on 4 vCPUs (Intel Xeon).", "r²SCAN+SOC single point with band energies (8 atoms, 32 k-points, with a search for the band edges over many further k-points): 11 s on 16 vCPUs (AMD EPYC).", "Together these used 8.4 vCPU-minutes."]}}